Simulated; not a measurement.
{"formula": "Sc5TiAg4", "space_group": "P4/mmm", "property": "orbital make-up of the electronic states", "method": {"name": "r²SCAN, with Löwdin's projections of the states", "program": "our DFT code", "known_error": "In our tests on 61 crystals, our DFT code and VASP agreed within 0.05 eV on a centre and 1 point on a share nine times in ten, but another choice of orbitals often changes a share by 10 to 60% of itself, and typically moves a centre by 0.1 eV, or by 0.3 for an early metal's d and 0.7 for a metal's p."}, "notes": ["Our DFT code projects the states on free atoms' orbitals, made orthogonal by Löwdin's method, and our own script averages over energy, so counts and shares are approximate.", "A shell's centre is the mean energy of the middle 80% of its filled states, over all its element's atoms, and its marks are the means around their 10% and 90% points. Its count includes its share of the bonds, so a formally empty shell has one too.", "Energies are from the Fermi level, and states are counted down to −12 eV, or −17 for Sc 3d and Ti 3d. A shell may have gaps between its marks, so its centre is a mean and needn't be a level. Weight in a distant band can pull a mark far out, and the centre too.", "Densities of states are of both spins, and are converged to about 5%, except beside narrow peaks and in dips. Those at the Fermi level are averaged over about 0.1 eV, so beside a steep edge they take in its tail.", "The rest of the states lies in shells that aren't named, such as most elements' outer s, or in no orbital, as between the atoms. Most metals' empty p shells aren't projected on, so their neighbours' counts and shares take in part of that weight.", "The d shell of Sc is wide enough to take in part of the neighbours' states, so its weight in the filled states and at the Fermi level can be too high.", "The remaining notes are on the crystal's structure and ground state.", "r²SCAN can give a metal moments that are too large, or that the real one lacks, and can choose the wrong order."], "structure": {"cell": {"a": 3.356, "c": 17.932}, "sites": [["Sc", "1a", 0, 0, 0], ["Sc", "2g", 0, 0, 0.1952], ["Sc", "2g", 0, 0, 0.3935], ["Ti", "1d", 0.5, 0.5, 0.5], ["Ag", "2h", 0.5, 0.5, 0.0971], ["Ag", "2h", 0.5, 0.5, 0.2944]], "relaxed_in": "r²SCAN", "starting_structure": "a calculated one from the Alexandria database"}, "values": {"filled_shells": {"Sc 3d": {"electrons_per_atom": 1.9, "centre_eV": -1.49, "lower_mark_eV": -5.0, "upper_mark_eV": -0.2}, "Ti 3d": {"electrons_per_atom": 2.9, "centre_eV": -0.81, "lower_mark_eV": -1.7, "upper_mark_eV": -0.3}, "Ag 4d": {"electrons_per_atom": 9.7, "centre_eV": -5.35, "lower_mark_eV": -5.8, "upper_mark_eV": -4.7}}, "states_at_the_fermi_level_per_eV_per_atom": 0.73, "mean_states_per_eV_per_atom_in_ranges_from_the_fermi_level": {"−1.5 to 0 eV": 0.79, "−0.3 to 0 eV": 0.83, "0 to 0.3 eV": 0.74, "0 to 1.5 eV": 1.08}, "shares_at_the_fermi_level_percent": {"Sc 3d": 59, "Ti 3d": 10, "Ag 4d": 3, "the rest": 28}, "states_at_the_fermi_level_per_eV_per_atom_of_its_element": {"Sc 3d": 0.86, "Ti 3d": 0.7, "Ag 4d": 0.062}}, "ground_state": {"method": "r²SCAN", "program": "our DFT code", "energy_above_hull_meV_per_atom": 32, "magnetic_order": "antiferromagnetic"}, "notes_on_the_results": {"notes": ["Within 1.5 eV of the Fermi level the density of states, per eV and atom and averaged over about 0.1 eV, is highest (1.74) at +0.50 eV. It stays above half of that from +0.23 to +0.78 eV. Within 1.5 eV of the Fermi level it is lowest (0.41) at the lower end of that range."]}, "run_times": {"this_property": ["Our DFT code, r²SCAN single point with density of states (20 atoms, 8×8×8 k-mesh, 14×14×14 k-mesh for the density of states, spin-polarised): 6.8 min on 16 vCPUs (AMD EPYC)."]}}